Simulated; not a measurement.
{"formula": "CePrN2", "space_group": "R-3m", "property": "plasma frequency and Fermi velocity", "method": {"name": "r²SCAN", "program": "Our DFT code and BoltzTraP2 26.3.1", "known_error": "In our tests on 28 metals, its plasma frequencies missed the measured ones by 13% in the median and were mostly too high, most of all in the magnets Fe and FeSn, at 1.7 and 2.6 times the measured."}, "notes": ["BoltzTraP2 interpolated the bands from 484 irreducible k-points. The sums over the Fermi surface are at 300 K, without spin–orbit coupling. The plasma frequency is Drude's, unscreened. All electrons are taken to have one mean free path λ, which isn't calculated. Correlations that make electrons heavier are left out.", "These are the figures of the magnetic order that is given, and can change much with that order.", "Where Ce's 4f states lie at the Fermi level, their correlation can make the real velocity and plasma frequency far lower.", "The remaining notes are on the crystal's structure and ground state.", "Pr is calculated as trivalent, with its 4f electrons held in the core, so their moment and levels are left out. Its PAW file is pslibrary's, regenerated with an added f projector that was set by agreement with VASP.", "r²SCAN leaves the 4f electron of trivalent Ce at the Fermi level, which can make an insulator a metal. A partly filled 4f shell has several states in r²SCAN, and a calculation can end in one that is up to 0.1 eV per atom above the lowest.", "r²SCAN can give a metal moments that are too large, or that the real one lacks, and can choose the wrong order."], "caution": "The crystal's structure or ground state is in some doubt; see the notes after the results.", "values": {"plasma_frequency_eV": 2.48, "rms_fermi_velocity_1e5_m_per_s": 2.75, "resistivity_times_mean_free_path_1e-16_ohm_m2": 25.8, "lowest_plasma_frequency_eV": 1.94, "highest_plasma_frequency_eV": 2.71, "resistivity_times_mean_free_path_along_best_axis_1e-16_ohm_m2": 21.9, "resistivity_times_mean_free_path_along_worst_axis_1e-16_ohm_m2": 40.0}, "structure": {"cell": {"a": 3.626, "c": 17.812}, "sites": [["Ce", "3a", 0, 0, 0], ["Pr", "3b", 0, 0, 0.5], ["N", "6c", 0, 0, 0.2552]], "relaxed_in": "r²SCAN", "starting_structure": "a calculated one from the Alexandria database"}, "ground_state": {"method": "r²SCAN", "program": "our DFT code", "energy_above_hull_meV_per_atom": 0, "magnetic_order_without_the_4f_moments_of_Pr": "antiferromagnetic", "kind_of_order_is_decided_in_this_method": false}, "notes_on_the_results": {"notes": ["The plasma frequency is 2.71 eV in the ab plane and 1.94 along c, with a root mean square of 2.48. On their own k-mesh, these sums have 0.52 states per eV and atom at the Fermi level.", "The resistivity times λ is 21.9 × 10⁻¹⁶ Ω m² in the ab plane and 40.0 along c, with a harmonic mean of 25.8.", "The remaining notes are on the crystal's structure and ground state.", "Learned potentials relaxed some other structures of this formula and put them higher, and DFT didn't calculate them, so one may still be lower.", "The magnetic order is undecided, since the lowest states are too close to rank with confidence."]}, "run_times": {"this_property": ["Our DFT code, r²SCAN single point with band energies, 5 runs (8 atoms, 2,400 k-points, spin-polarised): from 25 s (bands at 72 k-points) to 96 s (bands at 484 k-points) on 16 vCPUs (Intel Xeon), summing to 4.6 min.", "BoltzTraP2, band interpolation and Boltzmann transport, 3 runs (8 atoms, 6 bands): from 4 s (484 irreducible k-points) to 7 s (72 irreducible k-points) on 4 vCPUs, summing to 16 s.", "Together these used 75 vCPU-minutes."]}}